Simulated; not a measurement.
{"formula": "Y4PtGa12", "space_group": "Im-3m", "property": "electron–phonon coupling and superconductivity", "method": {"name": "Harmonic phonons and their coupling to the electrons by linear response in PBEsol, with spin–orbit coupling, and then the isotropic Eliashberg equations, with an assumed μ* of 0.13, the conventional value (arXiv:cond-mat/9604124), which we take at the phonons' root mean square energy", "program": "dft", "known_error": "In our tests on 11 heavy superconductors it gave 0.4 to 3.4 times the measured transition temperatures, and typically 0.8 times."}, "notes": ["The mesh of phonons stands for a supercell 15 Å wide. The electrons' smearing of 0.4 eV, with which the phonons were calculated, can hide a weak charge-density wave. For the sums over the Fermi surface, the phonons and their coupling were interpolated onto a much denser mesh.", "A transition temperature of zero means that none was found down to 0.1 K.", "It's in PBEsol since we don't run r²SCAN's linear response with spin–orbit coupling."], "caution": "Some of these results are doubtful; see the notes after them.", "values": {"electron_phonon_coupling_lambda": 0.28, "lambda_by_the_element_that_moves": {"Y": 0.07, "Pt": 0.02, "Ga": 0.19}, "three_lowest_branches_share_of_lambda_percent": 15, "most_strongly_coupled_share_of_the_zone_that_gives_half_of_lambda_percent": 43, "superconducting_temperature_K": 0.0, "superconducting_temperature_at_other_mu_star_K": {"0.10": 0, "0.16": 0}, "superconducting_temperature_anisotropic_K": 0.0, "sommerfeld_coefficient_with_phonon_enhancement_mJ_per_K2_per_mol_of_formula_units": 12, "states_of_both_spins_at_fermi_level_per_eV_per_atom": 0.23, "plasma_energy_eV": 3.2, "root_mean_square_fermi_speed_1e6_m_per_s": 0.57, "coupling_weighted_logarithmic_mean_phonon_energy_meV": 14, "coupling_weighted_root_mean_square_phonon_energy_meV": 17, "lambda_times_mean_square_phonon_energy_meV2": 81, "phonon_energy_below_which_half_of_lambda_lies_meV": 15, "highest_phonon_energy_meV": 28}, "structure": {"cell": {"a": 8.573}, "sites": [["Y", "8c", 0.25, 0.25, 0.25], ["Pt", "2a", 0, 0, 0], ["Ga", "12d", 0.25, 0, 0.5], ["Ga", "12e", 0.2982, 0, 0]], "relaxed_in": "r²SCAN", "starting_structure": "a calculated one from the Materials Project"}, "ground_state": {"method": "r²SCAN", "program": "dft", "energy_above_hull_meV_per_atom": 0, "magnetic_order": "none"}, "notes_on_the_results": {"notes": ["The values aren't for the structure given, but for the one to which it relaxes again in PBEsol without spin–orbit coupling, where its volume is 2.3% smaller.", "With an eighth of the points on the mesh for the Fermi surface, λ comes out 7% higher. The density of states on the mesh for the Fermi surface is 8% below the converged one, so λ is probably about as much too low. The figure that is given for the states at the Fermi level is the converged one, and not the mesh's. There were 2 runs, in which the phonons' mesh, the k-points and the Fermi surface's mesh stood for supercells of the following widths. The run at 15, 29 and 88 Å gave this result. At 15, 29 and 118 Å, the run couldn't be completed. The phonons' own mesh wasn't refined."]}, "run_times": {"this_property": ["PBEsol single point, 2 runs (17 atoms): 6 s (3×3×3 k-mesh) and 14 s (7×7×7 k-mesh) on 4 vCPUs (Intel Xeon).", "PBEsol relaxation (17 atoms, 5×5×5 k-mesh, 5 steps): 15 s on 4 vCPUs (Intel Xeon).", "PBEsol+SOC DFPT electron–phonon coupling with its ground state, Boltzmann resistivity and Eliashberg equations (17 atoms, 4×4×4 k-mesh, 2×2×2 q-mesh, 12×12×12 fine k- and q-mesh): 14 h on 60 vCPUs (Intel Xeon).", "PBEsol+SOC DFPT electron–phonon coupling with its ground state, Boltzmann resistivity and Eliashberg equations, unfinished (17 atoms, 4×4×4 k-mesh, 2×2×2 q-mesh): 20 h on 60 vCPUs (Intel Xeon).", "Together these used 2042 vCPU-hours."]}}